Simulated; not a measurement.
{"formula": "FrK2Ag3Sb2", "space_group": "R-3m", "property": "electric field gradients and quadrupole couplings", "method": {"name": "r²SCAN+rVV10", "program": "dft", "known_error": "In our tests on 74 crystals, 83 quadrupole couplings of various elements lay typically 10% from the measured ones, and within 25% four times in five, though small ones can be far off."}, "notes": ["The gradients are for atoms at rest. Vzz is the tensor's principal value of largest size. A coupling is the size of eQVzz/h, for the isotope's tabulated quadrupole moment Q (Stone, IAEA, INDC(NDS)-0833, 2021).", "Spin–orbit coupling is left out, which can move the gradients at and beside Sb. In our tests it moved some heavy elements' by next to nothing, and Bi's in Bi₂Se₃ by over half.", "We haven't compared a gradient at Fr with measurement, so the known error doesn't cover it.", "The remaining notes are on the crystal's structure and ground state.", "Nearly all the compounds of Fr from which the hull is built are copies of like elements' compounds, so a missing competing phase is likelier than usual.", "The gap in r²SCAN+rVV10 is typically 20 to 30% too narrow, by our tests.", "With spin–orbit coupling a gap in r²SCAN+rVV10 is usually too narrow, so it needn't be nearer the real one than the gap without."], "values": {"sites": {"Fr": {"Vzz_1e21_V_per_m2": -4.13, "asymmetry": 0.0}, "K": {"Vzz_1e21_V_per_m2": 1.36, "asymmetry": 0.0, "isotope": "39K", "quadrupole_coupling_size_MHz": 1.98, "highest_NQR_line_MHz": 0.99}, "Ag": {"Vzz_1e21_V_per_m2": -17.3, "asymmetry": 0.07}, "Sb": {"Vzz_1e21_V_per_m2": 6.28, "asymmetry": 0.0, "Vzz_axis": "along c", "isotope": "121Sb", "quadrupole_coupling_size_MHz": 82.5, "highest_NQR_line_MHz": 24.8}}}, "structure": {"cell": {"a": 6.236, "c": 22.979}, "sites": [["Fr", "3a", 0, 0, 0], ["K", "6c", 0, 0, 0.4138], ["Ag", "9d", 0.5, 0, 0.5], ["Sb", "6c", 0, 0, 0.2546]], "relaxed_in": "r²SCAN+rVV10", "starting_structure": "a guess, made by putting other elements into another crystal's structure, with its cell estimated from like compounds, by learned potentials and a fit to DFT's volumes"}, "ground_state": {"method": "r²SCAN+rVV10", "program": "dft", "energy_above_hull_meV_per_atom": 0, "magnetic_order": "none"}, "notes_on_the_results": {"notes": ["By Löwdin's projections, Sb's p orbital along the axis of Vzz holds 1.41 electrons, and the two across it 1.50 each on average. These counts move charge from anions to cations, so they compare only between sites with like neighbours, and to about 0.03 electron. In our tests an imbalance of under 0.2 electron followed the gradient poorly."]}, "run_times": {"this_property": ["r²SCAN+rVV10 single point with electric field gradients (8 atoms, 196 k-points): 54 s on 4 vCPUs (Intel Xeon).", "r²SCAN+rVV10 single point (8 atoms, 196 k-points): 48 s on 4 vCPUs (Intel Xeon).", "Together these used 6.8 vCPU-minutes."]}}